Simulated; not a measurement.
{"formula": "ZrTiCSe", "space_group": "P-6m2", "property": "orbital make-up of the electronic states", "method": {"name": "r²SCAN, with Löwdin's projections of the states", "program": "our DFT code", "known_error": "In our tests on 61 crystals, our DFT code and VASP agreed within 0.05 eV on a centre and 1 point on a share nine times in ten, but another choice of orbitals often changes a share by 10 to 60% of itself, and typically moves a centre by 0.1 eV, or by 0.3 for an early metal's d and 0.7 for a metal's p."}, "notes": ["Our DFT code projects the states on free atoms' orbitals, made orthogonal by Löwdin's method, and our own script averages over energy, so counts and shares are approximate.", "A shell's centre is the mean energy of the middle 80% of its filled states, over all its element's atoms, and its marks are the means around their 10% and 90% points. Its count includes its share of the bonds, so a formally empty shell has one too.", "Energies are from the Fermi level, and states are counted down to −17 eV. A shell may have gaps between its marks, so its centre is a mean and needn't be a level. Weight in a distant band can pull a mark far out, and the centre too.", "Densities of states are of both spins, and are converged to about 5%, except beside narrow peaks and in dips. Those at the Fermi level are averaged over about 0.1 eV, so beside a steep edge they take in its tail.", "The rest of the states lies in shells that aren't named, such as most elements' outer s, or in no orbital, as between the atoms. Most metals' empty p shells aren't projected on, so their neighbours' counts and shares take in part of that weight.", "These states are calculated without spin–orbit coupling, which would split Se 4p."], "structure": {"cell": {"a": 3.38, "c": 12.103}, "sites": [["Zr", "2g", 0, 0, 0.337], ["Ti", "2h", "1/3", "2/3", 0.148], ["C", "2i", "2/3", "1/3", 0.2343], ["Se", "1a", 0, 0, 0], ["Se", "1d", "1/3", "2/3", 0.5]], "relaxed_in": "r²SCAN", "starting_structure": "a calculated one from the Open Quantum Materials Database"}, "values": {"filled_shells": {"Zr 4d": {"electrons_per_atom": 3.0, "centre_eV": -3.48, "lower_mark_eV": null, "upper_mark_eV": -0.7}, "Ti 3d": {"electrons_per_atom": 2.8, "centre_eV": -2.86, "lower_mark_eV": -7.3, "upper_mark_eV": -0.5}, "C 2p": {"electrons_per_atom": 3.4, "centre_eV": -3.48, "lower_mark_eV": -5.0, "upper_mark_eV": -2.6}, "Se 4p": {"electrons_per_atom": 4.6, "centre_eV": -4.63, "lower_mark_eV": -6.4, "upper_mark_eV": -2.4}}, "states_at_the_fermi_level_per_eV_per_atom": 0.23, "mean_states_per_eV_per_atom_in_ranges_from_the_fermi_level": {"−1.5 to 0 eV": 0.31, "−0.3 to 0 eV": 0.2, "0 to 0.3 eV": 0.31, "0 to 1.5 eV": 0.5}, "shares_at_the_fermi_level_percent": {"Ti 3d": 58, "Zr 4d": 33, "Se 4p": 3, "C 2p": 3, "the rest": 3}, "states_at_the_fermi_level_per_eV_per_atom_of_its_element": {"Zr 4d": 0.3, "Ti 3d": 0.54, "C 2p": 0.026, "Se 4p": 0.027}}, "ground_state": {"method": "r²SCAN", "program": "our DFT code", "energy_above_hull_meV_per_atom": 29, "magnetic_order": "none"}, "notes_on_the_results": {"notes": ["Part of Zr 4d lies far down, among the s bands, which pull its lower mark down to −9.2 eV, so that isn't given as a value.", "Within 1.5 eV of the Fermi level the density of states, per eV and atom and averaged over about 0.1 eV, is highest (0.99) at the upper end of that range. Within 1.5 eV of the Fermi level it is lowest (0.19) at −0.20 eV."]}, "run_times": {"this_property": ["Our DFT code, r²SCAN single point with density of states (8 atoms, 432 k-points, 2,904-point k-mesh for the density of states): 36 s on 4 vCPUs (AMD EPYC)."]}}